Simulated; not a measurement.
{"formula": "Ba2Ag4BiAs3", "space_group": "P-4m2", "property": "relaxed structure and formation energy", "method": {"name": "r²SCAN+rVV10", "program": "dft"}, "notes": ["A learned potential took the relaxation's first steps, and DFT finished it. No distortion of lower symmetry was looked for, except any that an order of spins or orbitals brings, so the crystal may be unstable against one.", "The values with spin–orbit coupling rest on a further run, with no atom moved. All the others leave it out.", "The hull is built from a list of measured and predicted phases of these elements, in the same method. Most of those were relaxed by a learned potential and then loosely by DFT, which in a few left the potential's cell as it was.", "In our tests the cohesive energies of 22 transition metals missed by 0.4 eV per atom on average, and a compound carries its elements' errors in proportion.", "Without spin–orbit coupling, which lowers free atoms of Tl, Pb, Bi and Po, the cohesive energy is too high.", "The states at the Fermi level are averaged over about 0.1 eV.", "A label such as Ag1 counts that element's sites, in the structure's order.", "The formation energy is relative to bcc Ba, fcc Ag, rhombohedral Bi and grey As.", "Our list of phases has no other structure of this formula, so none was compared."], "structure": {"cell": {"a": 4.609, "c": 11.471}, "sites": [["Ba", "2g", 0, 0.5, 0.2317], ["Ag", "1a", 0, 0, 0], ["Ag", "1b", 0.5, 0.5, 0], ["Ag", "2g", 0, 0.5, 0.6469], ["Bi", "1c", 0.5, 0.5, 0.5], ["As", "1d", 0, 0, 0.5], ["As", "2g", 0, 0.5, 0.8709]], "relaxed_in": "r²SCAN+rVV10", "before_relaxation": {"source": "a calculated one from the Alexandria database", "space_group": "P-4m2", "cell": {"a": 4.676, "c": 11.661}, "sites": [["Ba", "2g", 0, 0.5, 0.2314], ["Ag", "1a", 0, 0, 0], ["Ag", "1b", 0.5, 0.5, 0], ["Ag", "2g", 0, 0.5, 0.6473], ["Bi", "1c", 0.5, 0.5, 0.5], ["As", "1d", 0, 0, 0.5], ["As", "2g", 0, 0.5, 0.8714]]}}, "values": {"formation_energy_eV_per_atom": -0.546, "energy_above_hull_meV_per_atom": 40, "cohesive_energy_eV_per_atom": 3.43, "band_gap_eV": 0.0, "states_at_fermi_level_per_eV_per_atom": 0.27, "unenhanced_sommerfeld_coefficient_mJ_per_K2_per_mol_of_atoms": 0.63, "density_g_per_cm3": 7.77, "volume_Å3_per_atom": 24.37, "magnetic_order": "none", "formation_energy_with_spin_orbit_eV_per_atom": -0.542, "band_gap_with_spin_orbit_eV": 0.0, "states_at_fermi_level_with_spin_orbit_per_eV_per_atom": 0.29, "dimensions_of_bonding": 3, "is_polar": false, "nearest_neighbours_Å": {"Ag–As": 2.57, "Ag–Bi": 2.85, "Ba–As": 3.47}, "neighbours": {"Ba": "6 As (4 at 3.47 and 2 at 3.84 Å), 8 Ag (4 at 3.52 and 4 at 3.54 Å) and 2 Bi at 3.84 Å [1 more As at 4.14 Å]", "Ag1 and Ag2": "4 As at 2.74 Å, 4 Ag at 3.26 Å and 4 Ba at 3.52 Å [AgAs₄ tetrahedron, angles 107 to 115°]", "Ag3": "3 As (1 at 2.57 and 2 at 2.85 Å) and 2 Bi at 2.85 Å [AgAs₃, flat, with angles of 108 and 126°]", "Bi": "4 Ag at 2.85 Å, 4 As at 3.26 Å and 4 Ba at 3.84 Å", "As1": "4 Ag at 2.85 Å, 4 Bi at 3.26 Å and 4 Ba at 3.84 Å [distorted AsAg₄Bi₄Ba₄ cuboctahedron]", "As2": "5 Ag (1 at 2.57 and 4 at 2.74 Å) and 4 Ba at 3.47 Å"}, "lowest_mixture_of_other_formulas": [{"formula": "BaAgAs", "space_group": "P6_3/mmc", "share_of_atoms": 0.45, "formation_energy_eV_per_atom": -0.948, "structure_is_from": "the Materials Project"}, {"formula": "Ag", "share_of_atoms": 0.25}, {"formula": "BaAs3", "space_group": "C2/m", "share_of_atoms": 0.2, "formation_energy_eV_per_atom": -0.795, "structure_is_from": "the Materials Project"}, {"formula": "Bi", "share_of_atoms": 0.1}], "energy_above_that_mixture_meV_per_atom": 40}, "notes_on_the_results": {"notes": ["Through its 6 As, Ba shares faces with 2 Ba, edges with 2 Ba, 9 Ag and 2 Bi, and corners with 8 Ba (Ba–As–Ba 130 to 140°), 10 Ag and 4 Bi. Through their 4 As, Ag1 and Ag2 each share edges with 4 Ba and 4 Ag, and corners with 8 Ba and 8 Ag (Ag–As–Ag 115 to 123°). Through its 3 As, Ag3 shares edges with 5 Ba and 2 Bi, and corners with 2 Ba, 10 Ag (Ag–As–Ag 108 to 123°) and 4 Bi. Through its 4 As, Bi shares edges with 4 Ba, 4 Ag and 4 Bi, and corners with 8 Ba, 8 Ag and 4 Bi (Bi–As–Bi 180°).", "No lower state came from starting with parallel spins.", "Its electrons could fill whole bands, but these overlap the next by at least 1.11 eV."], "on_the_method": {"known_error": "On compounds with a large volume per atom in our tests, it missed measured formation enthalpies by 0.06 eV per atom and volumes by 1.7% on average. Its competing phases and elements may have used any of our builds. Put on one zero, their energies agreed within 0.13 meV per atom in nine of ten, but about one magnetic run in fifty ended in another state."}}, "run_times": {"relaxation_and_ground_state": ["The learned potential PET-MAD, first guess at the structure, which DFT may not use (10 atoms): 16 s on 4 vCPUs (Intel Xeon).", "r²SCAN+rVV10 single point, 5 runs (10 atoms): from 19 s (128 k-points, light settings) to 43 s (384 k-points) on 4 vCPUs (Intel Xeon), summing to 2.6 min.", "r²SCAN+rVV10 relaxation (10 atoms, 144 k-points, 5 steps): 18 s on 16 vCPUs (Intel Xeon).", "r²SCAN+rVV10 single point with band energies (10 atoms, 196 k-points, bands at 101 k-points): 32 s on 16 vCPUs (Intel Xeon).", "r²SCAN+rVV10 single point with density of states (10 atoms, 147 k-points, 1,176-point k-mesh for the density of states): 27 s on 16 vCPUs (Intel Xeon).", "r²SCAN+rVV10+SOC single point with density of states (10 atoms, 147 k-points, 1,176-point k-mesh for the density of states): 2.5 min on 16 vCPUs (Intel Xeon).", "Together these used 73 vCPU-minutes."]}}